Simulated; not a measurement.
{"formula": "AgCd2GaS4", "space_group": "Pmn2_1", "property": "point defect", "of": {"defect": "Mn on Ga's site"}, "method": {"name": "HSE06 supercell at one k-point, with the atoms held where r²SCAN left them after a search in PBEsol, and corrected for its size", "program": "VASP 6.6.1, with our DFT code for the band gap and the permittivities, and pydefect 0.10.1 for the correction", "known_error": "Twelve levels of V to Ni in five semiconductors, none an oxide or halide, lay 0.2 eV too near the valence band on average and up to 0.75."}, "notes": ["Charges from +4 to −2 were calculated, in a supercell of 48 atoms whose images lie 9.6 Å apart. There, at one mean-value k-point, away from Γ, VASP relaxed 30 defect structures with PBEsol, and then, with r²SCAN, the best at each charge that the defect held. A relaxation stops, often at its first step in the second functional, once it is predicted to gain under 4 meV more in the first or 8 meV in the second, and that gain is counted. One that runs out of steps may have up to 50 meV left. The size correction (after Kumagai and Oba) uses a static permittivity of 8.8 to 9.2 by axis.", "Where Mn has a partly filled d or f shell, its levels are less sure, since its structures and spins are r²SCAN's, and a hybrid too can misplace such a shell.", "Only the nearest neighbours are listed, so longer bonds may be left out.", "The remaining notes are on the crystal's structure and ground state.", "r²SCAN puts Cu's and Ag's filled d levels too high, so such a compound's gap is typically 0.6 to 1.1 eV too narrow, and can close."], "caution": "Some of these results are doubtful; see the notes after them.", "structure": {"cell": {"a": 8.178, "b": 6.926, "c": 6.631}, "sites": [["Ag", "2a", 0, 0.1596, 0], ["Cd", "4b", 0.2472, 0.3239, 0.496], ["Ga", "2a", 0, 0.8228, 0.4998], ["S", "2a", 0, 0.1338, 0.6146], ["S", "2a", 0, 0.8201, 0.1557], ["S", "4b", 0.2324, 0.6749, 0.6125]], "relaxed_in": "r²SCAN", "starting_structure": "a measured one from the Crystallography Open Database"}, "values": {"host_band_gap_eV": 2.22, "stable_charges": [1, 0, -1], "transition_levels": [{"charges": "+1/0", "above_valence_band_eV": 0.05, "below_conduction_band_eV": 2.17}, {"charges": "0/-1", "above_valence_band_eV": 0.67, "below_conduction_band_eV": 1.55}]}, "ground_state": {"method": "r²SCAN", "program": "our DFT code", "energy_above_hull_meV_per_atom": 0, "magnetic_order": "none"}, "notes_on_the_results": {"notes": ["VASP then ran HSE06 on four of the defect's structures and on the perfect cell, with the atoms held. Those are the states that were stable in r²SCAN or might become so, and the hybrid hasn't tested any other charge. The valence-band top is the perfect cell's highest level, moved by r²SCAN's step from its k-point to the true top, and the gap of 2.2 eV is HSE06's by our DFT code.", "As the Fermi level rises through the gap, the defect's charge goes from +1 to 0, then −1. (+1/0) lies 0.05 eV above the valence-band top and 2.17 eV below the conduction-band bottom. (0/−1) lies 0.67 eV above the valence-band top and 1.55 eV below the conduction-band bottom.", "Counting from the valence-band top, the study from r²SCAN's energies, in the same gap, has (+2/+1) at 0.02 eV; (+1/0) at 0.49 eV; (0/−1) at 1.07 eV.", "At a charge of +1, with three unpaired electrons and 81% of the atoms' spin on one Mn, it has 4 S at 2.24 Å, where Ga had 4 S at 2.28 Å. At a charge of 0, with four unpaired electrons and 91% of the atoms' spin on one Mn, it has 4 S at 2.31 Å, where Ga had 4 S at 2.28 Å. At a charge of −1, with five unpaired electrons and 97% of the atoms' spin on one Mn, it has 4 S at 2.39 Å, where Ga had 4 S at 2.28 Å.", "The level (+1/0) lies so near the valence-band top that the charge +1 may not be stable."]}, "run_times": {"this_property": ["Our DFT code, r²SCAN single point (16 atoms, 36 k-points): 11 s on 4 vCPUs (AMD EPYC).", "Our DFT code, HSE06 single point (16 atoms, 36 k-points): 1.9 min on 16 vCPUs (AMD EPYC).", "Our DFT code, r²SCAN single point with band energies (16 atoms, 54 k-points, bands at 4 k-points): 26 s on 4 vCPUs (AMD EPYC).", "Our DFT code, r²SCAN DFPT Γ-point phonons, permittivity and Born charges with their ground state (16 atoms, 48 k-points, 180-point k-mesh for the density and further k-points of its own for the field's response): 3.2 min on 16 vCPUs (AMD EPYC).", "pydefect, finite-size charge corrections, 33 runs: 2 to 5 s each on 4 vCPUs, summing to 83 s.", "Its runs, timed or not, include those on the perfect crystal, and the semilocal search for the defect's structures."]}}